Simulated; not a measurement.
{"formula": "LaY5Rh6", "space_group": "Immm", "property": "Bader charges", "method": {"name": "r²SCAN, with Bader's analysis of the density", "program": "our DFT code", "known_error": "In our tests on over 100 crystals, our DFT code's and VASP's mean charges of an element differed by 0.01 e in the median, and by about 0.3 e at most, in perchlorates, where our DFT code's match a calculation with all the electrons."}, "notes": ["A Bader charge is not an oxidation state: in a salt it's usually smaller, and in an alloy it also counts how the atoms share the space.", "Our own script averages the atoms' charges, and gives any maximum of the density on a bond between two like atoms of a non-metal or metalloid to those atoms.", "Electrons between the atoms, as in an electride, count as an atom's unless the density has a maximum there."], "values": {"mean_charges_e": {"La": 1.28, "Y": 1.62, "Rh": -1.56}, "mean_basin_volumes_Å3": {"La": 20.0, "Y": 14.7, "Rh": 25.3}}, "structure": {"cell": {"a": 4.86, "b": 6.918, "c": 14.592}, "sites": [["La", "2a", 0, 0, 0], ["Y", "2d", 0.5, 0, 0.5], ["Y", "4i", 0, 0, 0.3338], ["Y", "4j", 0.5, 0, 0.17], ["Rh", "4h", 0, 0.2436, 0.5], ["Rh", "8l", 0, 0.2529, 0.1686]], "relaxed_in": "r²SCAN", "starting_structure": "a calculated one from the Alexandria database"}, "ground_state": {"method": "r²SCAN", "program": "our DFT code", "energy_above_hull_meV_per_atom": 41, "magnetic_order": "none"}, "run_times": {"this_property": ["Our DFT code, r²SCAN single point with Bader charges (12 atoms, 360 k-points): 11 s on 16 vCPUs (AMD EPYC)."]}}